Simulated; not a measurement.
{"property": "XPS core-level shifts at a defect", "host": "wurtzite GaN", "formula": "GaN", "space_group": "P6_3mc", "defect": "Al on a site of Ga next to Mg on a site of Ga", "symbol": "Al_Ga–Mg_Ga(-1)", "charge": -1, "series": ["Core-level shifts of Al in wurtzite GaN", "Core-level shifts of Mg in wurtzite GaN", "Core-level shifts of the host's atoms around a guest on a site of Ga next to Mg on a site of Ga in wurtzite GaN"], "method": "Every value is calculated by DFT, and not measured, in the plane-wave PAW program VASP 6.6.1. The cell has 156 sites, on a lattice from r²SCAN in our DFT code, with one mean-value k-point, a cutoff of 410 eV, a finer grid for the density than usual and the PAW files Al_GW, Ga_d_GW, Mg_GW and N. The start is the lowest state of this charge in an earlier search of many sites, shapes and spins, in r²SCAN and HSE06. Its relaxation is in the meta-GGA r²SCAN, as a closed shell. That state's bonds, charges and core levels are used to choose at most three atoms, within 5.5 Å of the defect. On that structure, r²SCAN, the screened hybrid HSE06 and the GGA PBEsol give each one's binding energy as the difference of two total energies (ΔSCF), without and with a whole core hole. Its electron leaves the cell, the valence electrons relax, and the atoms and the other core electrons are held. The hole has no spin, and there is no spin–orbit coupling. Such an energy holds a constant of the PAW file, so only its shift is given, from a reference in the same supercell. Our own code aligns each cell with the perfect one by its far atoms' core levels, and takes out the potential of a charged defect's images, as Kumagai and Oba's point charges (Phys. Rev. B 89, 195205) in the crystal's calculated static permittivity. Bader charges are from critic2, with the smooth valence density summed in the whole density's basins, so they can differ from all-electron ones. The warm-ups start from neutral atoms' density, which in a charged cell draws a harmless warning from VASP's mixer (BRMIX).", "definitions": "A positive shift is to a higher binding energy. It's that between two peaks of one sample, with one Fermi level, in the limit of few defects. A defect that moves the Fermi level also moves all the peaks together, which isn't counted. A charged defect's own potential is counted, with no screening by free carriers or by a nearby defect of the other sign. The initial-state part is from the Kohn–Sham core level in the ground state, and the screening part is the rest, which is negative where the electrons screen the hole better than at the reference. The final state is the one that an SCF with a closed shell reached, and there are no satellites, widths or intensities. Few atoms lie beside a dilute defect, so a shift doesn't show that its peak could be seen. A small v is a vacancy.", "lab_check": "This method missed its lab check, whose mark was a mean miss of 25%. On 36 shifts of a host's atom with one or two known bonds changed, r²SCAN's mean miss was 0.63 eV, or 56% of the measured shifts' mean size (59% in HSE06 and 52% in PBEsol). Of the 34 that were measured at 0.3 eV or more, it gave 33 the right sign and 1 almost no shift, but it gave the smaller shift of Si–H in silicon the wrong sign. All are lines of O, C, Si, Ge or As, so no metal's line was checked, and none was measured at a lone defect in a bulk crystal. They are of the same bond at a surface, at an interface or in a film, where its strain, screening and charge differ. Our shift was too large in 13 of the 14 where our defect was charged (mostly O–H), and too small in 15 of the 22 where it was neutral. On 6 shifts between two forms of a guest, mostly in heavily doped or implanted samples, r²SCAN's mean miss was 2.55 eV (89%), with every sign right. Most of that miss is from two shifts in SiO₂ between forms of opposite charge, which it made about 2.5 times too large.", "known_error": "In our tests in r²SCAN, a cell about twice as large moved 35 shifts at 16 charged defects by a mean 0.02 eV (1.5% of their mean size) and at most 0.08, and 12 shifts at 6 neutral ones by a mean 0.04 eV (6%) and at most 0.15, at a deep defect in silicon. A cutoff of 600 eV with harder PAW files for the light elements moved 20 shifts by a mean 0.01 eV (0.7%). Like atoms' core levels in the perfect cells differ by up to 0.04 eV, and mostly by under 0.01, so a shift of under 0.1 eV means little. Searching 61 defects again, with three times the random moves, found a lower state at 7 of their 183 stable charges (4%).", "notes": ["In our tests on a few gas molecules, the frozen core of this PAW file for Al put two Al 2p shifts a mean 0.15 eV (12%) off all-electron ΔSCF's in PySCF.", "In our test on one pair of gas molecules, the frozen core of this PAW file for Mg made the Mg 2p shift 13% larger than all-electron ΔSCF's in PySCF."], "lines": [{"line": "Al 2p", "atom": "Al1", "which": "the defect's own Al", "neighbours_in_r²SCAN": "4 N at 1.85 to 1.91 Å", "Bader_charge_in_r²SCAN_e": 2.41, "against": "the line of Al_Ga(0) in the same crystal", "shift_eV": {"r²SCAN": -0.53, "HSE06": -0.54, "PBEsol": -0.51}, "agreement_between_methods": "The three methods agree on the sign. They span 0.03 eV, or 6% of their mean size.", "parts_in_r²SCAN_eV": {"initial_state": -0.53, "screening": 0.0}, "alignment_and_images_included_in_r²SCAN_eV": -0.35, "reference_sites_in_r²SCAN": [{"neighbours": "4 N at 1.89 to 1.90 Å", "Bader_charge_e": 2.41}]}, {"line": "Mg 2p", "atom": "Mg2", "which": "the defect's own Mg", "neighbours_in_r²SCAN": "4 N at 2.03 to 2.04 Å", "Bader_charge_in_r²SCAN_e": 1.62, "against": "the line of Mg_Ga(-1) in the same crystal", "shift_eV": {"r²SCAN": 0.05, "HSE06": 0.05, "PBEsol": 0.05}, "agreement_between_methods": "The three methods agree that it's within 0.1 eV of zero. They span 0.00 eV.", "parts_in_r²SCAN_eV": {"initial_state": 0.04, "screening": 0.01}, "alignment_and_images_included_in_r²SCAN_eV": 0.0, "reference_sites_in_r²SCAN": [{"neighbours": "4 N at 2.03 to 2.04 Å", "Bader_charge_e": 1.62}]}, {"line": "N 1s", "atom": "N3", "which": "the N whose bonds the defect changes most, or one of several such, which is on or near a site of its own, 1.9 Å from the nearest part of the defect", "neighbours_in_r²SCAN": "1 Al at 1.85 Å, 2 Ga at 1.91 to 1.92 Å and 1 Mg at 2.04 Å", "Bader_charge_in_r²SCAN_e": -1.93, "against": "the line of N in the perfect crystal", "shift_eV": {"r²SCAN": -1.12, "HSE06": -1.16, "PBEsol": -1.13}, "agreement_between_methods": "The three methods agree on the sign. They span 0.04 eV, or 4% of their mean size.", "parts_in_r²SCAN_eV": {"initial_state": -1.38, "screening": 0.26}, "alignment_and_images_included_in_r²SCAN_eV": -0.35, "reference_sites_in_r²SCAN": [{"neighbours": "4 Ga at 1.95 Å", "Bader_charge_e": -1.61}]}], "structure_in_r²SCAN": {"shape": "One Al lies on a 4-fold site of Ga, with 4 N at 1.85 to 1.91 Å. One Mg lies on a 4-fold site of Ga, with 4 N at 2.03 to 2.04 Å. Those two atoms are 3.18 Å apart.", "largest_force_eV_per_Å": 0.02, "triplet_above_the_closed_shell_at_this_structure_and_k_point_eV": 3.15, "nearest_and_most_shifted_atoms": {"columns": "atom, x, y and z (Å from the defect's middle), Bader charge (e), and initial-state shift (eV; Al 2p, Ga 2p, Mg 2p and N 1s) from its own site in the perfect crystal, or for one of the defect's own atoms from its reference", "rows": ["Al1 -0.799 -1.371 0.002 +2.41 -0.53", "Mg2 0.800 1.372 -0.002 +1.62 +0.04", "N3 -0.860 0.366 -0.631 -1.93 -1.38", "N4 -2.344 -2.294 -0.604 -1.80 -0.53", "N5 0.761 -2.271 -0.606 -1.81 -0.53", "N6 -0.789 -1.380 1.910 -1.80 -0.55", "N7 2.473 0.420 -0.648 -1.72 -1.15", "N8 0.806 3.298 -0.649 -1.72 -1.12", "N9 0.807 1.380 2.041 -1.72 -1.12", "Ga10 -0.795 0.451 -2.547 +1.60 -0.47", "Ga11 -2.369 -2.294 -2.563 +1.61 -0.25", "Ga12 -2.367 1.355 0.005 +1.61 -0.47", "Ga13 -3.956 -1.377 0.011 +1.61 -0.24", "Ga14 2.410 0.457 -2.559 +1.61 -0.47", "Ga15 0.803 -2.289 -2.566 +1.61 -0.27", "Ga16 0.808 3.230 -2.561 +1.61 -0.46"]}, "references": {"Al_Ga(0)": "One Al lies on a 4-fold site of Ga, with 4 N at 1.89 to 1.90 Å.", "Mg_Ga(-1)": "One Mg lies on a 4-fold site of Ga, with 4 N at 2.03 to 2.04 Å."}, "primitive_cell_Å": ["3.1839 0.0000 0.0000", "-1.5920 2.7574 0.0000", "0.0000 0.0000 5.1846"], "supercell_matrix": [[3, -1, 1], [-2, -3, 2], [1, -2, -2]], "nearest_image_Å": 12.6}, "run_times": ["r²SCAN relaxation in VASP, with core levels and a triplet's single point, 3 runs (156 atoms): 1,049 to 1,264 s each on 16 vCPUs (AMD EPYC).", "r²SCAN relaxation of the perfect cell in VASP, with core levels (156 atoms): 701 s on 16 vCPUs (AMD EPYC).", "r²SCAN single point in VASP, and its Bader charges in critic2, 4 runs (156 atoms): 604 to 752 s each on 16 vCPUs (AMD EPYC, Intel Xeon).", "r²SCAN single points without a core hole and with each, in VASP, from a semilocal warm-up, 4 runs (156 atoms): 733 to 2,834 s each on 16 vCPUs (AMD EPYC).", "HSE06 single point without a core hole, in VASP, from a semilocal warm-up, 4 runs (156 atoms): 2,170 to 3,015 s each on 16 vCPUs (AMD EPYC, Intel Xeon).", "HSE06 single point with a core hole, in VASP, from a semilocal warm-up, 6 runs (156 atoms): 1,786 to 2,897 s each on 16 vCPUs (AMD EPYC, Intel Xeon).", "PBEsol single points without a core hole and with each, in VASP, from a semilocal warm-up, 4 runs (156 atoms): 486 to 1,508 s each on 16 vCPUs (AMD EPYC).", "PBEsol single point without a core hole, in VASP, from a semilocal warm-up (156 atoms): 181 s on 16 vCPUs (Intel Xeon)."]}